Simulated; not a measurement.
{"formula": "Zr2Ru5Si2Sb", "space_group": "P4/mbm", "property": "electric field gradients and quadrupole couplings", "method": {"name": "r²SCAN", "program": "dft", "known_error": "In our tests on 74 crystals, none a known magnet or with a U, 83 quadrupole couplings lay typically 10% from the measured ones, but small ones can be far off, and in four salts with nearly degenerate d orbitals Fe's Mössbauer splittings were mostly 1.6 to 3 times too large."}, "notes": ["The gradients are for atoms at rest. Vzz is the tensor's principal value of largest size. A coupling is the size of eQVzz/h, for the isotope's tabulated quadrupole moment Q (Stone, IAEA, INDC(NDS)-0833, 2021). A site's number counts its element's sites in the structure's order.", "Spin–orbit coupling is left out, which can move the gradients at and beside Sb. In our tests it moved some heavy elements' by next to nothing, and Bi's in Bi₂Se₃ by over half.", "The gradients are those of the magnetic state, whose order, uneven filling of the orbitals or slight distortion can give a site a gradient or an asymmetry that the structure's symmetry forbids. Where it makes a site's atoms differ, the largest is given. An NQR line leaves out the hyperfine field of that order, which would split it."], "caution": "Some of these results are doubtful; see the notes after them.", "values": {"sites": {"Zr": {"Vzz_1e21_V_per_m2": 6.24, "asymmetry": 0.61, "isotope": "91Zr", "quadrupole_coupling_size_MHz": 26.6, "highest_NQR_line_MHz": 7.5}, "Ru1": {"Vzz_1e21_V_per_m2": 8.12, "asymmetry": 0.19, "isotope": "101Ru", "quadrupole_coupling_size_MHz": 90.3, "highest_NQR_line_MHz": 26.9}, "Ru2": {"Vzz_1e21_V_per_m2": 7.29, "asymmetry": 0.68, "isotope": "101Ru", "quadrupole_coupling_size_MHz": 81.1, "highest_NQR_line_MHz": 22.6}, "Si": {"Vzz_1e21_V_per_m2": -1.71, "asymmetry": 0.35}, "Sb": {"Vzz_1e21_V_per_m2": 8.12, "asymmetry": 0.0, "Vzz_axis": "along c", "isotope": "121Sb", "quadrupole_coupling_size_MHz": 107, "highest_NQR_line_MHz": 32.0}}}, "structure": {"cell": {"a": 9.655, "c": 3.353}, "sites": [["Zr", "4g", 0.1741, 0.6741, 0], ["Ru", "2c", 0, 0.5, 0.5], ["Ru", "8j", 0.0712, 0.2119, 0.5], ["Si", "4g", 0.3769, 0.8769, 0], ["Sb", "2a", 0, 0, 0]], "relaxed_in": "r²SCAN", "starting_structure": "a guess, made by putting other elements into another crystal's structure, and relaxing or resizing it with learned potentials"}, "ground_state": {"method": "r²SCAN", "program": "dft", "energy_above_hull_meV_per_atom": 16, "magnetic_order": "ferromagnetic", "kind_of_order_is_decided_in_this_method": false}, "notes_on_the_results": {"notes": ["By Löwdin's projections, Sb's p orbital along the axis of Vzz holds 1.01 electrons, and the two across it 1.14 each on average. These counts move charge from anions to cations, so they compare only between sites with like neighbours, and to about 0.03 electron. In our tests an imbalance of under 0.2 electron followed the gradient poorly.", "At Zr, Ru1, Ru2 and Si, a coarser mesh of k-points may change the gradient by up to a quarter, or by 0.04 × 10²¹ V/m² where it is small.", "The remaining notes are on the crystal's structure and ground state.", "The magnetic order is undecided, since the lowest states are too close to rank with confidence. DFT often gives a metal weak moments that the real one lacks, so this one's may not be real."]}, "run_times": {"this_property": ["r²SCAN single point with electric field gradients, 2 runs (20 atoms, spin-polarised): 49 s (288 k-points) and 1.7 min (600 k-points) on 16 vCPUs (AMD EPYC).", "r²SCAN single point (20 atoms, 288 k-points, spin-polarised): 67 s on 16 vCPUs (AMD EPYC).", "Together these used 58 vCPU-minutes."]}}